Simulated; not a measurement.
{"series": "On CrF₃(01-12) at its fivefold site, one Cr atom takes one CH₃ after another", "what_changes": "their number", "about": "These values are gathered from the members' own records, and the series may have further members that aren't given here. A pair of members is compared in the methods that have both. The methods disagree on it if two put it in opposite orders, each by more than any stated margin, and it's otherwise too close to tell if one is within that margin. Signs are counted likewise. A percentage is null where the mean size is within the margin. Agreement between methods doesn't show that they're right.", "quantities": [{"quantity": "the energy to take up the last ligand from its acid, in eV", "methods_and_checks": ["A model of a step in thermal atomic layer etching. Materials and reagents are varied systematically, so this pair needn't be a known or workable etch. Each value is the energy of its equation's right side less the left, so a large positive one is a very unfavourable step. What isn't in square brackets is a gas. Each gas is the one written molecule, though some would condense or form dimers, as those of Al and Ga do strongly. Plane-wave PAW DFT, with no zero-point terms. Learned potentials proposed the structures, r²SCAN+rVV10 converged them, and any other method is a single point on those. RPBE has no dispersion term, so can put a state that dispersion binds, as it does a large adsorbed molecule, far too high. This sort missed our check against the temperatures at which chlorosilanes and TiCl₄ begin to etch fluoride powders, which tests only an order. Over 17 cases, the energy of an atom's whole removal from one flat face in r²SCAN+rVV10 put 28 of 38 like pairs (74%) in the measured order, where the mark was 75% and chance gives 50%. Those cases rest on seven slabs, and no other ligand or sort of surface was tested. With two or more ligands on the atom, one search alone can miss a far lower form. "], "members": [{"member": "1", "note": "[surface] + CH₄ → [Cr with 1 CH₃] + HF. HSE06-D3(BJ), RPBE and rev-vdW-DF2 are less sure here. Its own record lists a doubt.", "r²SCAN+rVV10": 2.06, "HSE06-D3(BJ)": 1.91, "rev-vdW-DF2": 1.83, "RPBE": 1.98}, {"member": "2", "note": "[Cr with 1 CH₃] + CH₄ → [Cr with 2 CH₃] + HF. By a learned potential, the surface with 2 CH₃ on its Cr atom and 2 F fewer is metastable by about 1.1 eV. HSE06-D3(BJ), RPBE and rev-vdW-DF2 are less sure here. Its own record lists a doubt.", "r²SCAN+rVV10": 2.29, "HSE06-D3(BJ)": 3.1, "rev-vdW-DF2": 2.26, "RPBE": 2.8}, {"member": "3", "note": "[Cr with 2 CH₃] + CH₄ → [Cr with 3 CH₃] + HF. By a learned potential, the surface with 2 CH₃ on its Cr atom and 2 F fewer is metastable by about 1.1 eV. HSE06-D3(BJ), RPBE and rev-vdW-DF2 are less sure here. Its own record lists a doubt.", "r²SCAN+rVV10": 2.33, "HSE06-D3(BJ)": 2.28, "rev-vdW-DF2": 2.19, "RPBE": 2.56}], "agreement": {"margin": 0.03, "all methods but RPBE": {"on_each_member's_sign": {"agree": 3, "disagree": 0}, "on_each_pair's_order": {"agree": 2, "disagree": 1}}, "all methods": {"on_each_member's_sign": {"agree": 3, "disagree": 0}, "on_each_pair's_order": {"agree": 2, "disagree": 1}}, "HSE06-D3(BJ) against r²SCAN+rVV10": {"on_each_member's_sign": {"agree": 3, "disagree": 0}, "on_each_pair's_order": {"agree": 2, "disagree": 1}, "mean_difference": 0.203, "mean_absolute_difference_as_percent_of_the_mean_size": 15.1, "mean_absolute_difference_in_changes_between_members_as_percent_of_their_mean_size": 355.6}, "rev-vdW-DF2 against r²SCAN+rVV10": {"on_each_member's_sign": {"agree": 3, "disagree": 0}, "on_each_pair's_order": {"agree": 2, "disagree": 1}, "mean_difference": -0.133, "mean_absolute_difference_as_percent_of_the_mean_size": 6.0, "mean_absolute_difference_in_changes_between_members_as_percent_of_their_mean_size": 74.1}, "RPBE against r²SCAN+rVV10": {"on_each_member's_sign": {"agree": 3, "disagree": 0}, "on_each_pair's_order": {"agree": 2, "disagree": 1}, "mean_difference": 0.22, "mean_absolute_difference_as_percent_of_the_mean_size": 12.3, "mean_absolute_difference_in_changes_between_members_as_percent_of_their_mean_size": 218.5}}}, {"quantity": "the energy for the atom to leave with its ligands, in eV", "methods_and_checks": ["A model of a step in thermal atomic layer etching. Materials and reagents are varied systematically, so this pair needn't be a known or workable etch. Each value is the energy of its equation's right side less the left, so a large positive one is a very unfavourable step. What isn't in square brackets is a gas. Each gas is the one written molecule, though some would condense or form dimers, as those of Al and Ga do strongly. Plane-wave PAW DFT, with no zero-point terms. Learned potentials proposed the structures, r²SCAN+rVV10 converged them, and any other method is a single point on those. RPBE has no dispersion term, so can put a state that dispersion binds, as it does a large adsorbed molecule, far too high. This sort missed our check against the temperatures at which chlorosilanes and TiCl₄ begin to etch fluoride powders, which tests only an order. Over 17 cases, the energy of an atom's whole removal from one flat face in r²SCAN+rVV10 put 28 of 38 like pairs (74%) in the measured order, where the mark was 75% and chance gives 50%. Those cases rest on seven slabs, and no other ligand or sort of surface was tested. With two or more ligands on the atom, one search alone can miss a far lower form. "], "members": [{"member": "1", "note": "[Cr with 1 CH₃] → [vacancy] + CrF₂(CH₃). In r²SCAN+rVV10 the vacancy can heal by 1.5 eV. HSE06-D3(BJ), RPBE and rev-vdW-DF2 are less sure here. Its own record lists a doubt. ", "r²SCAN+rVV10": 5.63, "HSE06-D3(BJ)": 5.34, "rev-vdW-DF2": 4.46, "RPBE": 2.62}, {"member": "2", "note": "[Cr with 2 CH₃] → [vacancy] + CrF(CH₃)₂. By a learned potential, the surface with 2 CH₃ on its Cr atom and 2 F fewer is metastable by about 1.1 eV. In r²SCAN+rVV10 the vacancy can heal by 1.5 eV. HSE06-D3(BJ), RPBE and rev-vdW-DF2 are less sure here. Its own record lists a doubt. ", "r²SCAN+rVV10": 5.05, "HSE06-D3(BJ)": 3.88, "rev-vdW-DF2": 3.86, "RPBE": 1.49}, {"member": "3", "note": "[Cr with 3 CH₃] → [vacancy] + Cr(CH₃)₃. By a learned potential, the surface with 3 CH₃ on its Cr atom and 3 F fewer is metastable by about 0.2 eV. In r²SCAN+rVV10 the vacancy can heal by 1.5 eV. HSE06-D3(BJ), RPBE and rev-vdW-DF2 are less sure here. Its own record lists a doubt. ", "r²SCAN+rVV10": 4.56, "HSE06-D3(BJ)": 3.37, "rev-vdW-DF2": 3.45, "RPBE": 0.71}], "agreement": {"margin": 0.03, "all methods but RPBE": {"on_each_member's_sign": {"agree": 3, "disagree": 0}, "on_each_pair's_order": {"agree": 3, "disagree": 0}}, "all methods": {"on_each_member's_sign": {"agree": 3, "disagree": 0}, "on_each_pair's_order": {"agree": 3, "disagree": 0}}, "HSE06-D3(BJ) against r²SCAN+rVV10": {"on_each_member's_sign": {"agree": 3, "disagree": 0}, "on_each_pair's_order": {"agree": 3, "disagree": 0}, "mean_difference": -0.883, "mean_absolute_difference_as_percent_of_the_mean_size": 17.4, "mean_absolute_difference_in_changes_between_members_as_percent_of_their_mean_size": 84.1}, "rev-vdW-DF2 against r²SCAN+rVV10": {"on_each_member's_sign": {"agree": 3, "disagree": 0}, "on_each_pair's_order": {"agree": 3, "disagree": 0}, "mean_difference": -1.16, "mean_absolute_difference_as_percent_of_the_mean_size": 22.8, "mean_absolute_difference_in_changes_between_members_as_percent_of_their_mean_size": 7.5}, "RPBE against r²SCAN+rVV10": {"on_each_member's_sign": {"agree": 3, "disagree": 0}, "on_each_pair's_order": {"agree": 3, "disagree": 0}, "mean_difference": -3.47, "mean_absolute_difference_as_percent_of_the_mean_size": 68.4, "mean_absolute_difference_in_changes_between_members_as_percent_of_their_mean_size": 78.5}}}, {"quantity": "the energy of the whole removal from this site, in eV", "methods_and_checks": ["A model of a step in thermal atomic layer etching. Materials and reagents are varied systematically, so this pair needn't be a known or workable etch. Each value is the energy of its equation's right side less the left, so a large positive one is a very unfavourable step. What isn't in square brackets is a gas. Each gas is the one written molecule, though some would condense or form dimers, as those of Al and Ga do strongly. Plane-wave PAW DFT, with no zero-point terms. Learned potentials proposed the structures, r²SCAN+rVV10 converged them, and any other method is a single point on those. RPBE has no dispersion term, so can put a state that dispersion binds, as it does a large adsorbed molecule, far too high. This sort missed our check against the temperatures at which chlorosilanes and TiCl₄ begin to etch fluoride powders, which tests only an order. Over 17 cases, the energy of an atom's whole removal from one flat face in r²SCAN+rVV10 put 28 of 38 like pairs (74%) in the measured order, where the mark was 75% and chance gives 50%. Those cases rest on seven slabs, and no other ligand or sort of surface was tested. With two or more ligands on the atom, one search alone can miss a far lower form. "], "members": [{"member": "1", "note": "[surface] + CH₄ → [vacancy] + CrF₂(CH₃) + HF. In r²SCAN+rVV10 the vacancy can heal by 1.5 eV. HSE06-D3(BJ), RPBE and rev-vdW-DF2 are less sure here. Its own record lists a doubt. ", "r²SCAN+rVV10": 7.69, "HSE06-D3(BJ)": 7.25, "rev-vdW-DF2": 6.29, "RPBE": 4.61}, {"member": "2", "note": "[surface] + 2 CH₄ → [vacancy] + CrF(CH₃)₂ + 2 HF. In r²SCAN+rVV10 the vacancy can heal by 1.5 eV. HSE06-D3(BJ), RPBE and rev-vdW-DF2 are less sure here. Its own record lists a doubt. ", "r²SCAN+rVV10": 9.4, "HSE06-D3(BJ)": 8.89, "rev-vdW-DF2": 7.96, "RPBE": 6.27}, {"member": "3", "note": "[surface] + 3 CH₄ → [vacancy] + Cr(CH₃)₃ + 3 HF. In r²SCAN+rVV10 the vacancy can heal by 1.5 eV. HSE06-D3(BJ), RPBE and rev-vdW-DF2 are less sure here. Its own record lists a doubt. ", "r²SCAN+rVV10": 11.25, "HSE06-D3(BJ)": 10.67, "rev-vdW-DF2": 9.74, "RPBE": 8.05}], "agreement": {"margin": 0.03, "all methods but RPBE": {"on_each_member's_sign": {"agree": 3, "disagree": 0}, "on_each_pair's_order": {"agree": 3, "disagree": 0}}, "all methods": {"on_each_member's_sign": {"agree": 3, "disagree": 0}, "on_each_pair's_order": {"agree": 3, "disagree": 0}}, "HSE06-D3(BJ) against r²SCAN+rVV10": {"on_each_member's_sign": {"agree": 3, "disagree": 0}, "on_each_pair's_order": {"agree": 3, "disagree": 0}, "mean_difference": -0.51, "mean_absolute_difference_as_percent_of_the_mean_size": 5.4, "mean_absolute_difference_in_changes_between_members_as_percent_of_their_mean_size": 3.9}, "rev-vdW-DF2 against r²SCAN+rVV10": {"on_each_member's_sign": {"agree": 3, "disagree": 0}, "on_each_pair's_order": {"agree": 3, "disagree": 0}, "mean_difference": -1.45, "mean_absolute_difference_as_percent_of_the_mean_size": 15.3, "mean_absolute_difference_in_changes_between_members_as_percent_of_their_mean_size": 3.1}, "RPBE against r²SCAN+rVV10": {"on_each_member's_sign": {"agree": 3, "disagree": 0}, "on_each_pair's_order": {"agree": 3, "disagree": 0}, "mean_difference": -3.14, "mean_absolute_difference_as_percent_of_the_mean_size": 33.2, "mean_absolute_difference_in_changes_between_members_as_percent_of_their_mean_size": 3.4}}}, {"quantity": "the energy of the whole removal from the bulk crystal, in eV", "methods_and_checks": ["A model of a step in thermal atomic layer etching. Materials and reagents are varied systematically, so this pair needn't be a known or workable etch. Each value is the energy of its equation's right side less the left, so a large positive one is a very unfavourable step. What isn't in square brackets is a gas. Each gas is the one written molecule, though some would condense or form dimers, as those of Al and Ga do strongly. Plane-wave PAW DFT, with no zero-point terms. Learned potentials proposed the structures, r²SCAN+rVV10 converged them, and any other method is a single point on those. RPBE has no dispersion term, so can put a state that dispersion binds, as it does a large adsorbed molecule, far too high. This sort missed our check against the temperatures at which chlorosilanes and TiCl₄ begin to etch fluoride powders, which tests only an order. Over 17 cases, the energy of an atom's whole removal from one flat face in r²SCAN+rVV10 put 28 of 38 like pairs (74%) in the measured order, where the mark was 75% and chance gives 50%. Those cases rest on seven slabs, and no other ligand or sort of surface was tested. With two or more ligands on the atom, one search alone can miss a far lower form. "], "members": [{"member": "1", "note": "[Cr's share of the crystal] + CH₄ → CrF₂(CH₃) + HF. Its own record lists a doubt.", "r²SCAN+rVV10": 5.2, "HSE06-D3(BJ)": 4.75, "rev-vdW-DF2": 4.19, "RPBE": 3.08, "ωB97M-V": 5.12}, {"member": "2", "note": "[Cr's share of the crystal] + 2 CH₄ → CrF(CH₃)₂ + 2 HF. Its own record lists a doubt.", "r²SCAN+rVV10": 6.91, "HSE06-D3(BJ)": 6.39, "rev-vdW-DF2": 5.86, "RPBE": 4.75, "ωB97M-V": 6.82}, {"member": "3", "note": "[Cr's share of the crystal] + 3 CH₄ → Cr(CH₃)₃ + 3 HF. Its own record lists a doubt.", "r²SCAN+rVV10": 8.76, "HSE06-D3(BJ)": 8.16, "rev-vdW-DF2": 7.64, "RPBE": 6.53, "ωB97M-V": 8.68}], "agreement": {"margin": 0.03, "all methods but RPBE": {"on_each_member's_sign": {"agree": 3, "disagree": 0}, "on_each_pair's_order": {"agree": 3, "disagree": 0}}, "all methods": {"on_each_member's_sign": {"agree": 3, "disagree": 0}, "on_each_pair's_order": {"agree": 3, "disagree": 0}}, "HSE06-D3(BJ) against r²SCAN+rVV10": {"on_each_member's_sign": {"agree": 3, "disagree": 0}, "on_each_pair's_order": {"agree": 3, "disagree": 0}, "mean_difference": -0.523, "mean_absolute_difference_as_percent_of_the_mean_size": 7.5, "mean_absolute_difference_in_changes_between_members_as_percent_of_their_mean_size": 4.2}, "rev-vdW-DF2 against r²SCAN+rVV10": {"on_each_member's_sign": {"agree": 3, "disagree": 0}, "on_each_pair's_order": {"agree": 3, "disagree": 0}, "mean_difference": -1.06, "mean_absolute_difference_as_percent_of_the_mean_size": 15.2, "mean_absolute_difference_in_changes_between_members_as_percent_of_their_mean_size": 3.1}, "ωB97M-V against r²SCAN+rVV10": {"on_each_member's_sign": {"agree": 3, "disagree": 0}, "on_each_pair's_order": {"agree": 3, "disagree": 0}, "mean_difference": -0.0833, "mean_absolute_difference_as_percent_of_the_mean_size": 1.2, "mean_absolute_difference_in_changes_between_members_as_percent_of_their_mean_size": 0.3}, "RPBE against r²SCAN+rVV10": {"on_each_member's_sign": {"agree": 3, "disagree": 0}, "on_each_pair's_order": {"agree": 3, "disagree": 0}, "mean_difference": -2.17, "mean_absolute_difference_as_percent_of_the_mean_size": 31.2, "mean_absolute_difference_in_changes_between_members_as_percent_of_their_mean_size": 3.1}}}, {"quantity": "the energy to take up the last ligand from another reagent, in eV", "methods_and_checks": ["A model of a step in thermal atomic layer etching. Materials and reagents are varied systematically, so this pair needn't be a known or workable etch. Each value is the energy of its equation's right side less the left, so a large positive one is a very unfavourable step. What isn't in square brackets is a gas. Each gas is the one written molecule, though some would condense or form dimers, as those of Al and Ga do strongly. Plane-wave PAW DFT, with no zero-point terms. Learned potentials proposed the structures, r²SCAN+rVV10 converged them, and any other method is a single point on those. RPBE has no dispersion term, so can put a state that dispersion binds, as it does a large adsorbed molecule, far too high. This sort missed our check against the temperatures at which chlorosilanes and TiCl₄ begin to etch fluoride powders, which tests only an order. Over 17 cases, the energy of an atom's whole removal from one flat face in r²SCAN+rVV10 put 28 of 38 like pairs (74%) in the measured order, where the mark was 75% and chance gives 50%. Those cases rest on seven slabs, and no other ligand or sort of surface was tested. With two or more ligands on the atom, one search alone can miss a far lower form. "], "members": [{"member": "1", "note": "[surface] + Al(CH₃)₃ → [Cr with 1 CH₃] + AlF(CH₃)₂. HSE06-D3(BJ), RPBE and rev-vdW-DF2 are less sure here. Its own record lists a doubt.", "r²SCAN+rVV10": -0.11, "HSE06-D3(BJ)": -0.13, "rev-vdW-DF2": -0.27, "RPBE": -0.08}, {"member": "2", "note": "[Cr with 1 CH₃] + Al(CH₃)₃ → [Cr with 2 CH₃] + AlF(CH₃)₂. By a learned potential, the surface with 2 CH₃ on its Cr atom and 2 F fewer is metastable by about 1.1 eV. HSE06-D3(BJ), RPBE and rev-vdW-DF2 are less sure here. Its own record lists a doubt.", "r²SCAN+rVV10": 0.12, "HSE06-D3(BJ)": 1.07, "rev-vdW-DF2": 0.16, "RPBE": 0.74}, {"member": "3", "note": "No reliable value was found."}], "agreement": {"margin": 0.03, "all methods but RPBE": {"on_each_member's_sign": {"agree": 2, "disagree": 0}, "on_each_pair's_order": {"agree": 1, "disagree": 0}}, "all methods": {"on_each_member's_sign": {"agree": 2, "disagree": 0}, "on_each_pair's_order": {"agree": 1, "disagree": 0}}, "HSE06-D3(BJ) against r²SCAN+rVV10": {"on_each_member's_sign": {"agree": 2, "disagree": 0}, "on_each_pair's_order": {"agree": 1, "disagree": 0}, "mean_difference": 0.465, "mean_absolute_difference_as_percent_of_the_mean_size": 421.7, "mean_absolute_difference_in_changes_between_members_as_percent_of_their_mean_size": 421.7}, "rev-vdW-DF2 against r²SCAN+rVV10": {"on_each_member's_sign": {"agree": 2, "disagree": 0}, "on_each_pair's_order": {"agree": 1, "disagree": 0}, "mean_difference": -0.06, "mean_absolute_difference_as_percent_of_the_mean_size": 87.0, "mean_absolute_difference_in_changes_between_members_as_percent_of_their_mean_size": 87.0}, "RPBE against r²SCAN+rVV10": {"on_each_member's_sign": {"agree": 2, "disagree": 0}, "on_each_pair's_order": {"agree": 1, "disagree": 0}, "mean_difference": 0.325, "mean_absolute_difference_as_percent_of_the_mean_size": 282.6, "mean_absolute_difference_in_changes_between_members_as_percent_of_their_mean_size": 256.5}}}, {"quantity": "the energy of the whole removal from this site by that reagent, in eV", "methods_and_checks": ["A model of a step in thermal atomic layer etching. Materials and reagents are varied systematically, so this pair needn't be a known or workable etch. Each value is the energy of its equation's right side less the left, so a large positive one is a very unfavourable step. What isn't in square brackets is a gas. Each gas is the one written molecule, though some would condense or form dimers, as those of Al and Ga do strongly. Plane-wave PAW DFT, with no zero-point terms. Learned potentials proposed the structures, r²SCAN+rVV10 converged them, and any other method is a single point on those. RPBE has no dispersion term, so can put a state that dispersion binds, as it does a large adsorbed molecule, far too high. This sort missed our check against the temperatures at which chlorosilanes and TiCl₄ begin to etch fluoride powders, which tests only an order. Over 17 cases, the energy of an atom's whole removal from one flat face in r²SCAN+rVV10 put 28 of 38 like pairs (74%) in the measured order, where the mark was 75% and chance gives 50%. Those cases rest on seven slabs, and no other ligand or sort of surface was tested. With two or more ligands on the atom, one search alone can miss a far lower form. "], "members": [{"member": "1", "note": "[surface] + Al(CH₃)₃ → [vacancy] + CrF₂(CH₃) + AlF(CH₃)₂. In r²SCAN+rVV10 the vacancy can heal by 1.5 eV. HSE06-D3(BJ), RPBE and rev-vdW-DF2 are less sure here. Its own record lists a doubt. ", "r²SCAN+rVV10": 5.52, "HSE06-D3(BJ)": 5.22, "rev-vdW-DF2": 4.19, "RPBE": 2.55}, {"member": "2", "note": "[surface] + 2 Al(CH₃)₃ → [vacancy] + CrF(CH₃)₂ + 2 AlF(CH₃)₂. In r²SCAN+rVV10 the vacancy can heal by 1.5 eV. HSE06-D3(BJ), RPBE and rev-vdW-DF2 are less sure here. Its own record lists a doubt. ", "r²SCAN+rVV10": 5.06, "HSE06-D3(BJ)": 4.81, "rev-vdW-DF2": 3.75, "RPBE": 2.15}, {"member": "3", "note": "[surface] + 3 Al(CH₃)₃ → [vacancy] + Cr(CH₃)₃ + 3 AlF(CH₃)₂. In r²SCAN+rVV10 the vacancy can heal by 1.5 eV. HSE06-D3(BJ), RPBE and rev-vdW-DF2 are less sure here. Its own record lists a doubt. ", "r²SCAN+rVV10": 4.74, "HSE06-D3(BJ)": 4.55, "rev-vdW-DF2": 3.43, "RPBE": 1.87}], "agreement": {"margin": 0.03, "all methods but RPBE": {"on_each_member's_sign": {"agree": 3, "disagree": 0}, "on_each_pair's_order": {"agree": 3, "disagree": 0}}, "all methods": {"on_each_member's_sign": {"agree": 3, "disagree": 0}, "on_each_pair's_order": {"agree": 3, "disagree": 0}}, "HSE06-D3(BJ) against r²SCAN+rVV10": {"on_each_member's_sign": {"agree": 3, "disagree": 0}, "on_each_pair's_order": {"agree": 3, "disagree": 0}, "mean_difference": -0.247, "mean_absolute_difference_as_percent_of_the_mean_size": 4.8, "mean_absolute_difference_in_changes_between_members_as_percent_of_their_mean_size": 14.1}, "rev-vdW-DF2 against r²SCAN+rVV10": {"on_each_member's_sign": {"agree": 3, "disagree": 0}, "on_each_pair's_order": {"agree": 3, "disagree": 0}, "mean_difference": -1.32, "mean_absolute_difference_as_percent_of_the_mean_size": 25.8, "mean_absolute_difference_in_changes_between_members_as_percent_of_their_mean_size": 2.6}, "RPBE against r²SCAN+rVV10": {"on_each_member's_sign": {"agree": 3, "disagree": 0}, "on_each_pair's_order": {"agree": 3, "disagree": 0}, "mean_difference": -2.92, "mean_absolute_difference_as_percent_of_the_mean_size": 57.1, "mean_absolute_difference_in_changes_between_members_as_percent_of_their_mean_size": 12.8}}}]}